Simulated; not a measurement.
{"series": "Responses to fields and strains: ZnO with n Li on cation sites and n Ga on cation sites, in a cell of 48 formula units, stress-free", "what_changes": "the number n", "about": "These values are gathered from the members' own records, and the series may have further members that aren't given here. A pair of members is compared in the methods that have both. The methods disagree on it if two put it in opposite orders, each by more than any stated margin, and it's otherwise too close to tell if one is within that margin. Signs are counted likewise. A percentage is null where the mean size is within the margin. Agreement between methods doesn't show that they're right.", "quantities": [{"quantity": "the wurtzite phase's static permittivity along c", "methods_and_checks": ["DFT, for one domain at 0 K, from structures that the learned potential PET-MAD proposed. Each functional has its own relaxations. Against measurements, the static permittivity of stress-free cells in r²SCAN+rVV10 had errors of +12 to +18% (2 values) in ZnO and its alloys."], "members": [{"member": "n = 0 (Zn48O48)", "r²SCAN+rVV10": 9.52, "r²SCAN": 9.65, "PBEsol": 10.86, "LDA": 10.11, "HSE06": 9.04}, {"member": "n = 2 (Zn44Li2Ga2O48)", "r²SCAN+rVV10": 9.47, "r²SCAN": 9.61, "PBEsol": 10.68, "LDA": 9.99, "HSE06": 9.1}, {"member": "n = 4 (Zn40Li4Ga4O48)", "r²SCAN+rVV10": 9.79, "r²SCAN": 9.95, "PBEsol": 10.95, "LDA": 10.27, "HSE06": 9.57}, {"member": "n = 8 (Zn32Li8Ga8O48)", "r²SCAN+rVV10": 9.48, "r²SCAN": 9.59, "PBEsol": 10.55, "LDA": 9.94, "HSE06": 9.24}, {"member": "n = 12 (Zn24Li12Ga12O48)", "r²SCAN+rVV10": 9.31, "r²SCAN": 9.39, "PBEsol": 10.26, "LDA": 9.74, "HSE06": 9.09}], "agreement": {"margin": 0.05, "all methods": {"on_each_member's_sign": {"agree": 5, "disagree": 0}, "on_each_pair's_order": {"agree": 5, "disagree": 3, "too_close_to_tell": 2}}, "r²SCAN against r²SCAN+rVV10": {"on_each_member's_sign": {"agree": 5, "disagree": 0}, "on_each_pair's_order": {"agree": 7, "disagree": 0, "too_close_to_tell": 3}, "mean_difference": 0.124, "mean_absolute_difference_as_percent_of_the_mean_size": 1.3, "mean_absolute_difference_in_changes_between_members_as_percent_of_their_mean_size": 18.8}, "PBEsol against r²SCAN+rVV10": {"on_each_member's_sign": {"agree": 5, "disagree": 0}, "on_each_pair's_order": {"agree": 7, "disagree": 0, "too_close_to_tell": 3}, "mean_difference": 1.15, "mean_absolute_difference_as_percent_of_the_mean_size": 12.0, "mean_absolute_difference_in_changes_between_members_as_percent_of_their_mean_size": 91.1}, "LDA against r²SCAN+rVV10": {"on_each_member's_sign": {"agree": 5, "disagree": 0}, "on_each_pair's_order": {"agree": 7, "disagree": 0, "too_close_to_tell": 3}, "mean_difference": 0.496, "mean_absolute_difference_as_percent_of_the_mean_size": 5.2, "mean_absolute_difference_in_changes_between_members_as_percent_of_their_mean_size": 37.6}, "HSE06 against r²SCAN+rVV10": {"on_each_member's_sign": {"agree": 5, "disagree": 0}, "on_each_pair's_order": {"agree": 5, "disagree": 0, "too_close_to_tell": 5}, "mean_difference": -0.306, "mean_absolute_difference_as_percent_of_the_mean_size": 3.2, "mean_absolute_difference_in_changes_between_members_as_percent_of_their_mean_size": 66.3}}}, {"quantity": "the wurtzite phase's e33, in C/m²", "methods_and_checks": ["DFT, for one domain at 0 K, from structures that the learned potential PET-MAD proposed. Each functional has its own relaxations. Against measurements, the constants e of stress-free cells in r²SCAN+rVV10 had errors of +9 to +43% (3 values) in ZnO and its alloys."], "members": [{"member": "n = 0 (Zn48O48)", "r²SCAN+rVV10": 1.33, "r²SCAN": 1.26, "PBEsol": 1.25, "LDA": 1.32, "HSE06": 1.16}, {"member": "n = 2 (Zn44Li2Ga2O48)", "r²SCAN+rVV10": 1.32, "r²SCAN": 1.25, "PBEsol": 1.23, "LDA": 1.3, "HSE06": 1.15}, {"member": "n = 4 (Zn40Li4Ga4O48)", "r²SCAN+rVV10": 1.32, "r²SCAN": 1.23, "PBEsol": 1.21, "LDA": 1.31, "HSE06": 1.1}, {"member": "n = 8 (Zn32Li8Ga8O48)", "r²SCAN+rVV10": 1.33, "r²SCAN": 1.24, "PBEsol": 1.22, "LDA": 1.33, "HSE06": 1.11}, {"member": "n = 12 (Zn24Li12Ga12O48)", "r²SCAN+rVV10": 1.31, "r²SCAN": 1.23, "PBEsol": 1.21, "LDA": 1.32, "HSE06": 1.13}], "agreement": {"margin": 0.015, "all methods": {"on_each_member's_sign": {"agree": 5, "disagree": 0}, "on_each_pair's_order": {"agree": 0, "disagree": 3, "too_close_to_tell": 7}}, "r²SCAN against r²SCAN+rVV10": {"on_each_member's_sign": {"agree": 5, "disagree": 0}, "on_each_pair's_order": {"agree": 1, "disagree": 0, "too_close_to_tell": 9}, "mean_difference": -0.08, "mean_absolute_difference_as_percent_of_the_mean_size": 6.1, "mean_absolute_difference_in_changes_between_members_as_percent_of_their_mean_size": null}, "PBEsol against r²SCAN+rVV10": {"on_each_member's_sign": {"agree": 5, "disagree": 0}, "on_each_pair's_order": {"agree": 1, "disagree": 0, "too_close_to_tell": 9}, "mean_difference": -0.098, "mean_absolute_difference_as_percent_of_the_mean_size": 7.4, "mean_absolute_difference_in_changes_between_members_as_percent_of_their_mean_size": null}, "LDA against r²SCAN+rVV10": {"on_each_member's_sign": {"agree": 5, "disagree": 0}, "on_each_pair's_order": {"agree": 0, "disagree": 0, "too_close_to_tell": 10}, "mean_difference": -0.006, "mean_absolute_difference_as_percent_of_the_mean_size": 0.8, "mean_absolute_difference_in_changes_between_members_as_percent_of_their_mean_size": null}, "HSE06 against r²SCAN+rVV10": {"on_each_member's_sign": {"agree": 5, "disagree": 0}, "on_each_pair's_order": {"agree": 1, "disagree": 1, "too_close_to_tell": 8}, "mean_difference": -0.192, "mean_absolute_difference_as_percent_of_the_mean_size": 14.5, "mean_absolute_difference_in_changes_between_members_as_percent_of_their_mean_size": null}}}, {"quantity": "the wurtzite phase's d33 with its plane clamped, in pm/V", "methods_and_checks": ["DFT, for one domain at 0 K, from structures that the learned potential PET-MAD proposed. Each functional has its own relaxations. Against measurements, the constants d of stress-free cells in r²SCAN+rVV10 had errors of +71 to +122% (2 values) in ZnO and its alloys."], "members": [{"member": "n = 0 (Zn48O48)", "r²SCAN+rVV10": 5.95, "r²SCAN": 5.71, "PBEsol": 5.75, "LDA": 5.51, "HSE06": 5.3}, {"member": "n = 2 (Zn44Li2Ga2O48)", "r²SCAN+rVV10": 6.19, "r²SCAN": 5.92, "PBEsol": 5.95, "LDA": 5.74, "HSE06": 5.49}, {"member": "n = 4 (Zn40Li4Ga4O48)", "r²SCAN+rVV10": 6.85, "r²SCAN": 6.45, "PBEsol": 6.44, "LDA": 6.34, "HSE06": 5.82}, {"member": "n = 8 (Zn32Li8Ga8O48)", "r²SCAN+rVV10": 7.36, "r²SCAN": 6.94, "PBEsol": 7.04, "LDA": 7.0, "HSE06": 6.36}, {"member": "n = 12 (Zn24Li12Ga12O48)", "r²SCAN+rVV10": 7.44, "r²SCAN": 7.02, "PBEsol": 7.22, "LDA": 7.19, "HSE06": 6.53}], "agreement": {"margin": 0.05, "all methods": {"on_each_member's_sign": {"agree": 5, "disagree": 0}, "on_each_pair's_order": {"agree": 10, "disagree": 0}}, "r²SCAN against r²SCAN+rVV10": {"on_each_member's_sign": {"agree": 5, "disagree": 0}, "on_each_pair's_order": {"agree": 10, "disagree": 0}, "mean_difference": -0.35, "mean_absolute_difference_as_percent_of_the_mean_size": 5.2, "mean_absolute_difference_in_changes_between_members_as_percent_of_their_mean_size": 12.3}, "PBEsol against r²SCAN+rVV10": {"on_each_member's_sign": {"agree": 5, "disagree": 0}, "on_each_pair's_order": {"agree": 10, "disagree": 0}, "mean_difference": -0.278, "mean_absolute_difference_as_percent_of_the_mean_size": 4.1, "mean_absolute_difference_in_changes_between_members_as_percent_of_their_mean_size": 12.5}, "LDA against r²SCAN+rVV10": {"on_each_member's_sign": {"agree": 5, "disagree": 0}, "on_each_pair's_order": {"agree": 10, "disagree": 0}, "mean_difference": -0.402, "mean_absolute_difference_as_percent_of_the_mean_size": 5.9, "mean_absolute_difference_in_changes_between_members_as_percent_of_their_mean_size": 14.7}, "HSE06 against r²SCAN+rVV10": {"on_each_member's_sign": {"agree": 5, "disagree": 0}, "on_each_pair's_order": {"agree": 10, "disagree": 0}, "mean_difference": -0.858, "mean_absolute_difference_as_percent_of_the_mean_size": 12.7, "mean_absolute_difference_in_changes_between_members_as_percent_of_their_mean_size": 25.5}}}, {"quantity": "the wurtzite phase's thickness coupling kt², in %", "methods_and_checks": ["DFT, for one domain at 0 K, from structures that the learned potential PET-MAD proposed. Each functional has its own relaxations. This quantity wasn't checked against measurements in ZnO."], "members": [{"member": "n = 0 (Zn48O48)", "r²SCAN+rVV10": 8.6, "r²SCAN": 7.8, "PBEsol": 6.9, "LDA": 7.5, "HSE06": 7.1}, {"member": "n = 2 (Zn44Li2Ga2O48)", "r²SCAN+rVV10": 8.9, "r²SCAN": 8.0, "PBEsol": 7.2, "LDA": 7.8, "HSE06": 7.3}, {"member": "n = 4 (Zn40Li4Ga4O48)", "r²SCAN+rVV10": 9.5, "r²SCAN": 8.3, "PBEsol": 7.4, "LDA": 8.3, "HSE06": 7.0}, {"member": "n = 8 (Zn32Li8Ga8O48)", "r²SCAN+rVV10": 10.5, "r²SCAN": 9.2, "PBEsol": 8.4, "LDA": 9.6, "HSE06": 8.0}, {"member": "n = 12 (Zn24Li12Ga12O48)", "r²SCAN+rVV10": 10.6, "r²SCAN": 9.4, "PBEsol": 8.8, "LDA": 9.9, "HSE06": 8.4}], "agreement": {"margin": 0.15, "all methods": {"on_each_member's_sign": {"agree": 5, "disagree": 0}, "on_each_pair's_order": {"agree": 7, "disagree": 1, "too_close_to_tell": 2}}, "r²SCAN against r²SCAN+rVV10": {"on_each_member's_sign": {"agree": 5, "disagree": 0}, "on_each_pair's_order": {"agree": 9, "disagree": 0, "too_close_to_tell": 1}, "mean_difference": -1.08, "mean_absolute_difference_as_percent_of_the_mean_size": 11.2, "mean_absolute_difference_in_changes_between_members_as_percent_of_their_mean_size": 23.2}, "PBEsol against r²SCAN+rVV10": {"on_each_member's_sign": {"agree": 5, "disagree": 0}, "on_each_pair's_order": {"agree": 9, "disagree": 0, "too_close_to_tell": 1}, "mean_difference": -1.88, "mean_absolute_difference_as_percent_of_the_mean_size": 19.5, "mean_absolute_difference_in_changes_between_members_as_percent_of_their_mean_size": 21.4}, "LDA against r²SCAN+rVV10": {"on_each_member's_sign": {"agree": 5, "disagree": 0}, "on_each_pair's_order": {"agree": 9, "disagree": 0, "too_close_to_tell": 1}, "mean_difference": -1.0, "mean_absolute_difference_as_percent_of_the_mean_size": 10.4, "mean_absolute_difference_in_changes_between_members_as_percent_of_their_mean_size": 21.4}, "HSE06 against r²SCAN+rVV10": {"on_each_member's_sign": {"agree": 5, "disagree": 0}, "on_each_pair's_order": {"agree": 7, "disagree": 1, "too_close_to_tell": 2}, "mean_difference": -2.06, "mean_absolute_difference_as_percent_of_the_mean_size": 21.4, "mean_absolute_difference_in_changes_between_members_as_percent_of_their_mean_size": 51.8}}}, {"quantity": "the wurtzite phase's C33, in GPa", "methods_and_checks": ["DFT, for one domain at 0 K, from structures that the learned potential PET-MAD proposed. Each functional has its own relaxations. Against measurements, the stiffness of stress-free cells in r²SCAN+rVV10 had errors of −19 to +14% (5 values) in ZnO and its alloys."], "members": [{"member": "n = 0 (Zn48O48)", "r²SCAN+rVV10": 223.0, "r²SCAN": 221.0, "PBEsol": 217.0, "LDA": 239.0, "HSE06": 219.0}, {"member": "n = 2 (Zn44Li2Ga2O48)", "r²SCAN+rVV10": 213.0, "r²SCAN": 211.0, "PBEsol": 206.0, "LDA": 227.0, "HSE06": 209.0}, {"member": "n = 4 (Zn40Li4Ga4O48)", "r²SCAN+rVV10": 193.0, "r²SCAN": 191.0, "PBEsol": 188.0, "LDA": 206.0, "HSE06": 189.0}, {"member": "n = 8 (Zn32Li8Ga8O48)", "r²SCAN+rVV10": 181.0, "r²SCAN": 179.0, "PBEsol": 174.0, "LDA": 190.0, "HSE06": 175.0}, {"member": "n = 12 (Zn24Li12Ga12O48)", "r²SCAN+rVV10": 176.0, "r²SCAN": 175.0, "PBEsol": 168.0, "LDA": 183.0, "HSE06": 173.0}], "agreement": {"margin": 1.5, "all methods": {"on_each_member's_sign": {"agree": 5, "disagree": 0}, "on_each_pair's_order": {"agree": 10, "disagree": 0}}, "r²SCAN against r²SCAN+rVV10": {"on_each_member's_sign": {"agree": 5, "disagree": 0}, "on_each_pair's_order": {"agree": 10, "disagree": 0}, "mean_difference": -1.8, "mean_absolute_difference_as_percent_of_the_mean_size": 0.9, "mean_absolute_difference_in_changes_between_members_as_percent_of_their_mean_size": 1.6}, "PBEsol against r²SCAN+rVV10": {"on_each_member's_sign": {"agree": 5, "disagree": 0}, "on_each_pair's_order": {"agree": 10, "disagree": 0}, "mean_difference": -6.6, "mean_absolute_difference_as_percent_of_the_mean_size": 3.3, "mean_absolute_difference_in_changes_between_members_as_percent_of_their_mean_size": 5.6}, "LDA against r²SCAN+rVV10": {"on_each_member's_sign": {"agree": 5, "disagree": 0}, "on_each_pair's_order": {"agree": 10, "disagree": 0}, "mean_difference": 11.8, "mean_absolute_difference_as_percent_of_the_mean_size": 6.0, "mean_absolute_difference_in_changes_between_members_as_percent_of_their_mean_size": 18.3}, "HSE06 against r²SCAN+rVV10": {"on_each_member's_sign": {"agree": 5, "disagree": 0}, "on_each_pair's_order": {"agree": 10, "disagree": 0}, "mean_difference": -4.2, "mean_absolute_difference_as_percent_of_the_mean_size": 2.1, "mean_absolute_difference_in_changes_between_members_as_percent_of_their_mean_size": 4.8}}}]}